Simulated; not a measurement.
{"formula": "K2ThI4Br2", "space_group": "C2/m", "property": "band gap", "method": {"name": "HSE06, without phonons or spin–orbit coupling, but for the values that name the coupling", "program": "dft", "known_error": "In our tests on 150 semiconductors to which it gave 1 to 4 eV, HSE06 missed the measured gap by 0.3 eV on average, and was up to about 1 eV too narrow in ionic ones."}, "notes": ["The change that spin–orbit coupling makes to the gap is from HSE06 made self-consistent with it.", "In our tests on 16 gaps under 4 eV, HSE06 with the coupling was 0.2 eV narrower than measured on average, and it can be 1 eV narrower in an ionic crystal."], "structure": {"cell": {"a": 13.592, "b": 8.331, "c": 8.24, "beta": 126.44}, "sites": [["K", "4i", 0.2444, 0, 0.7488], ["Th", "2a", 0, 0, 0], ["I", "8j", 0.0516, 0.2581, 0.3076], ["Br", "4i", 0.2484, 0, 0.1509]], "relaxed_in": "r²SCAN+rVV10", "starting_structure": "a calculated one, made by putting other elements into a structure from the Materials Project or the Crystallography Open Database and relaxing it with the learned potential PET-OMat"}, "values": {"band_gap_eV": 4.0, "gap_type": "direct", "valence_top_at": "Γ", "conduction_bottom_at": "Γ", "least_direct_gap_eV": 4.0, "band_gap_with_spin_orbit_eV": 3.88, "gap_type_with_spin_orbit": "indirect, but nearly direct", "least_direct_gap_with_spin_orbit_eV": 3.9}, "ground_state": {"method": "r²SCAN+rVV10", "program": "dft", "energy_above_hull_meV_per_atom": 28, "band_gap_eV": 3.56, "band_gap_with_spin_orbit_eV": 3.42, "magnetic_order": "none"}, "run_times": {"this_property": ["HSE06 single point with band energies, 2 runs (9 atoms): 15 s (12 k-points, bands at 2 k-points) and 21 s (16 k-points, bands at 5 k-points) on 16 vCPUs (Intel Xeon).", "HSE06+SOC single point with band energies (9 atoms, 12 k-points, bands at 2 k-points): 84 s on 16 vCPUs (Intel Xeon).", "Together these used 32 vCPU-minutes."]}}